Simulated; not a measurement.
{"formula": "KNaSO4", "space_group": "P3m1", "property": "refractive index and optical absorption", "method": {"name": "r²SCAN by independent particles, moved to HSE06's gap, without excitons, local fields, phonons or spin–orbit coupling", "program": "dft", "known_error": "In our tests on 54 crystals with direct gaps over 1.2 eV, it missed the refractive index measured below the gap by 3% on average, while Abbe numbers were about a quarter too high, and absorption near the edge was often only half the measured."}, "notes": ["The onsets share the error of HSE06's gap. In our tests on 19 crystals other than halides to which it gave over 6 eV, HSE06 missed the measured gap, mostly an edge of absorption, by 0.65 eV on average, and was usually too narrow.", "The remaining notes are on the crystal's structure and ground state.", "The gap in r²SCAN is typically 20 to 30% too narrow, by our tests."], "values": {"refractive_index_at_long_wavelengths": 1.54, "electronic_permittivity": 2.36, "refractive_index_at_589_nm": 1.55, "refractive_index_at_589_nm_by_polarisation": {"across c": 1.54, "along c": 1.55}, "birefringence_at_long_wavelengths": 0.012, "birefringence_at_589_nm": 0.012, "abbe_number": 84, "onset_of_direct_absorption_at_1_per_μm_eV": 8.3, "onset_above_band_gap_eV": 1.22, "onset_of_direct_absorption_at_10_per_μm_eV": 9.44, "direct_absorption_at_589_nm_per_μm": 0, "efficiency_of_an_ideal_solar_cell_0.5_μm_thick_by_direct_absorption_percent": 0.0}, "structure": {"cell": {"a": 5.581, "c": 7.16}, "sites": [["K", "1a", 0, 0, 0], ["K", "1b", "1/3", "2/3", 0.3328], ["Na", "1a", 0, 0, 0.4988], ["Na", "1c", "2/3", "1/3", 0.7011], ["S", "1b", "1/3", "2/3", 0.7718], ["S", "1c", "2/3", "1/3", 0.2258], ["O", "1b", "1/3", "2/3", 0.9756], ["O", "1c", "2/3", "1/3", 0.0205], ["O", "3d", 0.1891, 0.8109, 0.6981], ["O", "3d", 0.8107, 0.1893, 0.2984]], "relaxed_in": "r²SCAN", "starting_structure": "a calculated one from the Materials Project"}, "measured": ["The measured refractive index is 1.494, for light polarised along c, on a powder (Swanson et al., NBS Monograph 25, Section 6, 1968).", "The measured refractive index is 1.49, for light polarised in the basal plane, on a powder (Swanson et al., NBS Monograph 25, Section 6, 1968).", "An index that is measured with visible or near-infrared light lies above its long-wavelength limit, and the more so the nearer the light is to the gap."], "ground_state": {"method": "r²SCAN", "program": "dft", "energy_above_hull_meV_per_atom": 14, "magnetic_order": "none"}, "notes_on_the_results": {"notes": ["Every transition is moved up by 1.07 eV, which makes the least direct gap 7.14 eV, as in HSE06. The band gap in HSE06 is 7.08 eV, and without phonons nothing is absorbed between the two.", "The transition across r²SCAN's least direct gap, at Γ, is forbidden or nearly so: its Kane energy 2|p|²/m is under 0.01 eV. The first transition at that point whose mean Kane energy is 1 eV or more lies 1.69 eV higher.", "Direct absorption that is under 1 per μm, but can still matter in a thick piece, begins at the least direct gap of 7.14 eV.", "Some polarisation reaches 1 per μm at 8.20 eV, and at 8.89 eV all of them do, a spread of 0.69 eV. By axis, it is first reached at 8.20 eV across c and 8.89 eV along c.", "Up to 14 eV, the mean ε₂, smoothed, has peaks of 3.3 at 10.8 eV and 2.7 at 13.0 eV."]}, "run_times": {"this_property": ["HSE06 single point with band energies (14 atoms, 36 k-points, bands at 4 k-points): 24 s on 16 vCPUs (AMD EPYC).", "r²SCAN single point with independent-particle optics, 2 runs (14 atoms, 100 k-points): 11 s (1 k-point for the optics, 30 empty bands) and 2.0 min (45 empty bands) on 4 vCPUs (AMD EPYC).", "Together these used 15 vCPU-minutes."]}}